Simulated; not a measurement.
{"formula": "Na3Cd2AsO6", "space_group": "C2/m", "property": "point defect", "of": {"defect": "V on Cd's site"}, "method": {"name": "DD-RSH-CAM supercell at one k-point, with the atoms held where r²SCAN left them after a search in PBEsol, and corrected for its size", "program": "VASP 6.6.1, with our DFT code for the band gap and the permittivities, and pydefect 0.10.1 for the correction", "known_error": "Only four levels of V to Ni in semiconductors were checked, which were 0.5 eV from measured ones on average and up to 1.2."}, "notes": ["Charges from +3 to −1 were calculated, in a supercell of 72 atoms whose images lie 9.6 Å apart. There, at one mean-value k-point, away from Γ, VASP relaxed 29 defect structures with PBEsol, and then, with r²SCAN, the best at each charge that the defect held. A relaxation stops, often at its first step in the second functional, once it is predicted to gain under 4 meV more in the first or 8 meV in the second, and that gain is counted. One that runs out of steps may have up to 50 meV left. The size correction (after Kumagai and Oba) uses a static permittivity of 8.1 to 16.6 by axis.", "VASP then ran DD-RSH-CAM on six of the defect's structures and on the perfect cell, with the atoms held. Those are the states that were stable in r²SCAN or might become so, with any other spin that lay lowest in PBEsol but that neither of the two could hold, and the hybrid hasn't tested any other charge. The valence-band top is the perfect cell's highest level, moved by r²SCAN's step from its k-point to the true top, and the gap of 4.6 eV is DD-RSH-CAM's by our DFT code. DD-RSH-CAM's share of exact exchange falls from 100% at short range to 28% at long range, which is the inverse of the crystal's electronic permittivity, and is half way between at 0.3 Å.", "Only the nearest neighbours are listed, so longer bonds may be left out.", "The remaining notes are on the crystal's structure and ground state.", "The gap of an oxide of Zn, Cd, In or tetravalent Sn in r²SCAN is often half the real one."], "caution": "Some of these results are doubtful; see the notes after them.", "structure": {"cell": {"a": 5.585, "b": 9.633, "c": 5.664, "beta": 110.02}, "sites": [["Na", "2a", 0, 0, 0], ["Na", "4g", 0, 0.3356, 0], ["Cd", "4h", 0, 0.1672, 0.5], ["As", "2d", 0, 0.5, 0.5], ["O", "4i", 0.2926, 0, 0.6979], ["O", "8j", 0.2076, 0.3612, 0.7089]], "relaxed_in": "r²SCAN", "starting_structure": "a calculated one from the Open Quantum Materials Database"}, "values": {"host_band_gap_eV": 4.57, "stable_charges": [3, 2, 1, 0], "further_charges_may_be_stable": true, "transition_levels": [{"charges": "+3/+2", "above_valence_band_eV": 1.01, "below_conduction_band_eV": 3.56}, {"charges": "+2/+1", "above_valence_band_eV": 1.36, "below_conduction_band_eV": 3.21}, {"charges": "+1/0", "above_valence_band_eV": null, "below_conduction_band_eV": null}]}, "ground_state": {"method": "r²SCAN", "program": "our DFT code", "energy_above_hull_meV_per_atom": 96, "magnetic_order": "none"}, "notes_on_the_results": {"notes": ["As the Fermi level rises through the gap, the defect's charge goes from +3 to +2, then +1, then 0. (+3/+2) lies 1.01 eV above the valence-band top and 3.56 eV below the conduction-band bottom. (+2/+1) lies 1.36 eV above the valence-band top and 3.21 eV below the conduction-band bottom. (+1/0) isn't settled: at a charge of 0, a further electron may well be held like the one before it, but this method can't show by how much. It isn't known whether the defect can turn negative.", "Counting from the valence-band top, the study from r²SCAN's energies, in HSE06's gap of 3.0 eV, has (+3/+2) at 0.47 eV; (+2/+1) at 1.32 eV; (+1/0) at 2.50 eV. That puts (+3/+2) 2.50 eV, (+2/+1) 1.64 eV and (+1/0) 0.47 eV below HSE06's conduction-band bottom.", "At a charge of +3, with two unpaired electrons and 66% of the atoms' spin on one V and one O, it has 6 O at 1.96 to 2.00 Å, where Cd had 6 O at 2.29 to 2.34 Å. At a charge of +2, with one unpaired electron and 88% of the atoms' spin on one V, it has 6 O at 1.92 to 2.21 Å, where Cd had 6 O at 2.29 to 2.34 Å. At a charge of +1, with two unpaired electrons and 96% of the atoms' spin on one V, it has 6 O at 1.97 to 2.20 Å, where Cd had 6 O at 2.29 to 2.34 Å.", "At a charge of +3, DD-RSH-CAM leaves a force of 2.5 eV/Å, net of any in the perfect cell, on an atom, so that state might gain up to some tenths of an eV by relaxing.", "At a charge of −1 at least one starting structure didn't settle, or rearranged the whole cell, and is left out. Where V has a partly filled d or f shell, its levels are less sure, since its structures and spins come from semilocal functionals, and a hybrid too can misplace such a shell.", "These further numbers aren't settled. By DD-RSH-CAM's own states, at +3, +2, +1, 0 and −1, (+1/0) lies 0.67 eV inside the conduction band.", "In the study in r²SCAN, the last hole at a charge of +3 is bound hardly more deeply, if at all, than one that traps itself in the perfect crystal, which gains 0.41 eV with its self-interaction avoided. So it may belong or pass to the host, and that charge may not be stable. In our tests on nine oxides of Zn, Cd or main-group metals, DD-RSH-CAM's gap was always wider than the measured one, by 0.7 eV on average. So this gap may be too wide, and levels may lie nearer one edge or both than is given."]}, "run_times": {"this_property": ["Our DFT code, r²SCAN DFPT permittivity and Born charges with their ground state (12 atoms, 96 k-points, further k-points of its own for the field's response): 49 s on 16 vCPUs (Intel Xeon).", "Our DFT code, RPA@r²SCAN dielectric matrix at one q-point with its ground state (12 atoms, 5 k-points, 1,285 empty bands, 150 eV screening cutoff): 19 s on 16 vCPUs (Intel Xeon).", "Our DFT code, DD-RSH-CAM single point (12 atoms, 4×4×4 k-mesh): 30 s on 16 vCPUs (Intel Xeon).", "Our DFT code, DD-RSH-CAM's screened stand-in single point with band energies (12 atoms, 4×4×4 k-mesh, bands at 2 k-points): 41 s on 16 vCPUs (Intel Xeon).", "Our DFT code, r²SCAN single point (12 atoms, 4×4×4 k-mesh): 8 s on 4 vCPUs (Intel Xeon).", "Our DFT code, HSE06 single point with band energies (12 atoms, 4×4×4 k-mesh, bands at 2 k-points): 63 s on 16 vCPUs (Intel Xeon).", "Our DFT code, r²SCAN single point with band energies (12 atoms, 135 k-points, bands at 4 k-points): 12 s on 4 vCPUs (Intel Xeon).", "Our DFT code, r²SCAN DFPT Γ-point phonons, permittivity and Born charges with their ground state (12 atoms, 96 k-points, further k-points of its own for the field's response): 64 s on 16 vCPUs (Intel Xeon).", "pydefect, finite-size charge corrections, 36 runs: 2 to 3 s each on 4 vCPUs (AMD EPYC), summing to 95 s.", "Its runs, timed or not, include those on the perfect crystal, and the semilocal search for the defect's structures."]}}